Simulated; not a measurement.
{"formula": "Mg3Co2Ga", "space_group": "Fd-3m", "property": "magnetocrystalline anisotropy and orbital moments", "method": {"name": "r²SCAN with spin–orbit coupling, in the projected form, by second variation, summed by tetrahedra, without the spins' canting", "program": "dft", "known_error": "On 20 ferromagnetic metals in our tests, given their measured structures and orders, it had the measured easy direction for 16 and the anisotropy constant within a factor of two for 10, but another order can reverse its sign. r²SCAN has no unique form for spins that can tilt. On 60 random magnets with small cells, in the DFT code but with smearing, older PAW data and coarser k-meshes, the spin–orbit part in its multicollinear form, which we trust less, differed from the projected form's by a median of 21%, and had the other sign for 6."}, "notes": ["In the calculated order, spins are opposed in half of the Co–Co pairs at 2.55 Å. The real crystal's pattern can be another.", "The anisotropy is for 0 K, and includes the dipolar energy. We haven't tested the orbital moments against measurements.", "The remaining notes are on the crystal's structure and ground state.", "r²SCAN puts the magnetic metals Cr, Fe and Co too low in energy beside many of their compounds, so one that has been made can seem unstable, most of all where that element is among its competing phases.", "r²SCAN can give a metal moments that are too large, or that the real one lacks, and can choose the wrong order."], "caution": "The crystal's structure or ground state is in some doubt; see the notes after the results.", "values": {"anisotropy_constant_MJ_per_m3": -0.21, "anisotropy_energy_meV_per_magnetic_atom": -0.061, "easy_plane_at_right_angles_to": "[1 −1 1]", "direction_is_clear_of_the_k_point_error": true, "spin_magnetisation_T": 0.15, "orbital_moments_μB": {"spins along [1 −1 1]": {"Co": 0.08}, "spins along [110]": {"Co": 0.083}}}, "structure": {"origin_choice": 2, "cell": {"a": 11.515}, "sites": [["Mg", "48f", 0.4288, 0.125, 0.125], ["Co", "32e", 0.2033, 0.2033, 0.2033], ["Ga", "16c", 0, 0, 0]], "relaxed_in": "r²SCAN", "starting_structure": "a guess, made by putting other elements into another crystal's structure, and relaxing or resizing it with learned potentials"}, "ground_state": {"method": "r²SCAN", "program": "dft", "energy_above_hull_meV_per_atom": 52, "magnetic_order": "ferrimagnetic"}, "notes_on_the_results": {"notes": ["Spin–orbit coupling is added to the collinear state by second variation. In r²SCAN the spin moments within atomic spheres are Co 1.41 and −1.45; Ga −0.03 μB.", "The spins lie in the plane at right angles to [1 −1 1]. Along [1 −1 1] they cost 0.061 meV per magnetic atom more, so K = −0.205 MJ/m³, to within about 0.034 from the k-points and how they are summed. The order has less symmetry than the crystal, and these directions are for one of its domains.", "In meV per magnetic atom, the energy along [110] less that along [1 −1 1] is made of −0.0324 from spin–orbit coupling in second variation with smearing, −0.0204 from removing the smearing and −0.0084 from the dipolar fields between the atoms (without a sample's shape). Half the change in each element's spin–orbit energy is Mg +0.0009, Co −0.0619, Ga +0.0254. That splits what two elements cause together equally between them, and would add up to the first part if second order were exact. The shares leave out what removing the smearing adds, so they are at best a rough guide to which element causes the anisotropy.", "Orbital moments are means over a site's atoms, projected on orthogonalised (Löwdin) atomic orbitals, in second variation, and positive where parallel to the atom's spin.", "The anisotropy field 2|K|/M would be 3.54 T, but no field, magnetic hardness or energy product is given as a value where μ₀M is under 0.2 T.", "The dipolar part is summed over the spin density of the run without spin–orbit coupling. It leaves out each atom's field on itself, taking an atom to be all the points that lie nearest to it. With touching spheres as the atoms, it would be −0.007 meV per magnetic atom, in place of −0.008.", "In its projected form, r²SCAN sees the spin density only along the direction that is being tested, so a tilt of the spins away from that direction has no exchange field. Symmetry lets the spins cant when they lie along some of these directions. The projected form leaves out the energy of that canting, which can exceed the whole anisotropy, and reverse its sign.", "The finest k-mesh has 1,000 points. The directions' energies are summed on it by tetrahedra, which have no smearing but converge more slowly with the k-mesh. The density, the spin and orbital moments and the elements' shares have a Gaussian smearing of 0.1 eV. The PAW data and the cutoff, of 561 eV, are the defaults of the DFT code.", "The remaining notes are on the crystal's structure and ground state.", "In its magnetic order, a distortion strains the crystal by up to 1.2% and shifts atoms by up to 0.05 Å, which is averaged out in the structure that is given."]}, "run_times": {"this_property": ["r²SCAN single point (24 atoms, 5×5×5 k-mesh, spin-polarised): 95 s on 8 vCPUs (Intel Xeon).", "NumPy and SciPy, dipolar sum over the spin density: 27 s on 8 vCPUs (Intel Xeon).", "r²SCAN single point with force-theorem magnetic anisotropy, continued from the converged state (24 atoms, 5×5×5 k-mesh, 10×10×10 k-mesh for the non-self-consistent bands, spin-polarised): 12 min on 8 vCPUs (Intel Xeon).", "Together these used 1.8 vCPU-hours."]}}